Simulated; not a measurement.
{"formula": "CrV2Te4", "space_group": "Cm", "property": "relaxed structure and formation energy", "method": {"name": "r²SCAN", "program": "dft", "known_error": "On magnetic metals in our tests, it missed measured formation enthalpies by 0.08 eV per atom and volumes by 2% on average. Its competing phases and elements may have used any of our builds. Put on one zero, their energies agreed within 0.13 meV per atom in nine of ten, but about one magnetic run in fifty ended in another state."}, "notes": ["A learned potential took the relaxation's first steps, and DFT finished it. No distortion of lower symmetry was looked for, except any that an order of spins or orbitals brings, so the crystal may be unstable against one.", "The values with spin–orbit coupling rest on a further run, with no atom moved and the spins started along c. All the others leave it out.", "The hull is built from a list of measured and predicted phases of these elements, in the same method. Most of those were relaxed by a learned potential and then loosely by DFT, which in a few left the potential's cell as it was.", "In our tests the cohesive energies of 22 transition metals missed by 0.4 eV per atom on average, and a compound carries its elements' errors in proportion.", "The states at the Fermi level are averaged over about 0.1 eV.", "A label such as V1 counts that element's sites, in the structure's order.", "The formation energy is relative to antiferromagnetic bcc Cr, bcc V and trigonal Te.", "The relaxed crystal is itself among the listed phases, one from the Materials Project.", "r²SCAN can give a metal moments that are too large, or that the real one lacks, and can choose the wrong order."], "structure": {"cell": {"a": 14.066, "b": 4.03, "c": 7.01, "beta": 119.05}, "sites": [["Cr", "2a", 0, 0, 0], ["V", "2a", 0.2626, 0, 0.276], ["V", "2a", 0.5161, 0, 0.5499], ["Te", "2a", 0.1366, 0, 0.8258], ["Te", "2a", 0.3785, 0, 0.7313], ["Te", "2a", 0.629, 0, 0.3071], ["Te", "2a", 0.8908, 0, 0.2449]], "relaxed_in": "r²SCAN", "before_relaxation": {"source": "a calculated one from the Materials Project", "space_group": "Cm", "cell": {"a": 13.945, "b": 4.025, "c": 7.022, "beta": 118.91}, "sites": [["Cr", "2a", 0, 0, 0], ["V", "2a", 0.263, 0, 0.2813], ["V", "2a", 0.5187, 0, 0.5574], ["Te", "2a", 0.1414, 0, 0.8311], ["Te", "2a", 0.3775, 0, 0.7311], ["Te", "2a", 0.6292, 0, 0.3096], ["Te", "2a", 0.8935, 0, 0.2517]]}}, "values": {"formation_energy_eV_per_atom": -0.556, "energy_above_hull_meV_per_atom": 2, "cohesive_energy_eV_per_atom": 3.69, "band_gap_eV": 0.0, "states_at_fermi_level_per_eV_per_atom": 0.35, "unenhanced_sommerfeld_coefficient_mJ_per_K2_per_mol_of_atoms": 0.82, "density_g_per_cm3": 6.35, "volume_Å3_per_atom": 24.81, "magnetic_order": "ferromagnetic", "kind_of_order_is_decided_in_this_method": true, "net_moment_μB_per_formula_unit": 8.03, "formation_energy_with_spin_orbit_eV_per_atom": -0.55, "band_gap_with_spin_orbit_eV": 0.0, "states_at_fermi_level_with_spin_orbit_per_eV_per_atom": 0.34, "dimensions_of_bonding": 3, "is_polar": true, "nearest_neighbours_Å": {"Cr–Te": 2.72, "V–Te": 2.74}, "neighbours": {"Cr": "6 Te at 2.72 to 2.86 Å [CrTe₆ octahedron, angles 83 to 96°]", "V1 and V2": "6 Te at 2.74 to 2.84 Å and 1 V at 3.12 Å [VTe₆ octahedron, angles 83 to 95°]", "Te1": "1 Cr at 2.73 Å and 3 V (2 at 2.74 and 1 at 2.77 Å)", "Te2": "2 Cr at 2.72 Å and 2 V at 2.78 and 2.79 Å", "Te3": "3 V (2 at 2.83 and 1 at 2.84 Å) and 2 Cr at 2.86 Å", "Te4": "4 V (2 at 2.78 and 2 at 2.84 Å) and 1 Cr at 2.80 Å"}, "shortest_distances_of_other_pairs_Å": {"Cr–V": 3.23}, "lowest_mixture_of_other_formulas": [{"formula": "Cr3VTe6", "space_group": "R-3", "share_of_atoms": 0.476, "formation_energy_eV_per_atom": -0.502, "structure_is_from": "our own calculations"}, {"formula": "V3Te4", "space_group": "C2/m", "share_of_atoms": 0.333, "formation_energy_eV_per_atom": -0.595, "structure_is_from": "the Materials Project"}, {"formula": "VTe", "space_group": "P6_3/mmc", "share_of_atoms": 0.191, "formation_energy_eV_per_atom": -0.635, "structure_is_from": "the Materials Project"}], "energy_above_that_mixture_meV_per_atom": 2}, "notes_on_the_results": {"notes": ["Through its 6 Te, Cr shares a face with 1 V, edges with 2 Cr and 4 V, and corners with 6 V. Through its 6 Te, V1 shares faces with 1 Cr and 1 V, edges with 2 V, and corners with 6 Cr and 6 V (V–Te–V 129 to 130°). Through its 6 Te, V2 shares a face with 1 V, edges with 4 Cr and 2 V, and corners with 6 V (V–Te–V 129 to 130°).", "Another structure of this formula, one from the Materials Project in space group C2/m, lies 16 meV per atom above the crystal."]}, "run_times": {"relaxation_and_ground_state": ["r²SCAN single point (7 atoms, 60 k-points, spin-polarised): 18 s on 4 vCPUs (AMD EPYC).", "r²SCAN single point, 31 runs (spin-polarised): from 10 s (7 atoms, 288 k-points, light settings) to 37 s (14 atoms, 288 k-points) on 16 vCPUs (AMD EPYC), summing to 10 min.", "r²SCAN relaxation, 4 runs (spin-polarised): from 28 s (7 atoms, 240 k-points, 6 steps) to 40 s (14 atoms, 135 k-points, 6 steps) on 16 vCPUs (AMD EPYC), summing to 2.2 min.", "r²SCAN single point with band energies (7 atoms, 576 k-points, bands at 314 k-points, spin-polarised): 43 s on 16 vCPUs (AMD EPYC).", "r²SCAN single point with density of states (7 atoms, 108 k-points, 864-point k-mesh for the density of states, spin-polarised): 19 s on 16 vCPUs (AMD EPYC).", "r²SCAN+SOC single point with density of states (7 atoms, 108 k-points, 864-point k-mesh for the density of states): 55 s on 16 vCPUs (AMD EPYC).", "Together these used 3.9 vCPU-hours."]}}